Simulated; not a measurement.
{"material": "amorphous Al₄₁Si₂₆Ca₂₄B₉ oxide", "family": "silicate glasses and oxynitrides", "design": {"base": "Al", "second": "B", "second_percent": 9, "third": "Si", "third_percent": 26, "fourth": "Ca", "fourth_percent": 24, "nitrogen": 0}, "nominal_atomic_percent": {"Al": 16.33, "B": 3.59, "Ca": 9.56, "O": 60.16, "Si": 10.36}, "method": "One cell of this glass, which learned potentials quenched from the melt and DFT then relaxed. One cell's values scatter about the glass's. Springs kept the hot anions from pairing. So fast a quench leaves more disorder than a real glass has, and the composition may really crystallise or unmix. VASP then calculated the cells in r²SCAN+rVV10 at one k-point, without spin. A cell counts as relaxed if no force is over 0.15 eV/Å. A learned potential proposes how the ions follow a strain or a field, and directions in which it slides are pinned. That can leave one cell's modulus a fifth too high. The moduli are Voigt's averages, an upper bound. Neighbours are counted within 1.32 times the cation's usual distance to its three nearest anions, and their means are over the cations. The mean bond length averages each kind of bond's median. The formation energy is from the elements' crystals and molecules, whose runs had their own cutoff and k-meshes, with no correction. The electrons' responses are plain r²SCAN's. The spectrum is of independent electrons on a finer mesh, with the empty bands raised by HSE06's shift. Tauc's line is fitted where α is 30,000 to 200,000 per cm, and no gap is given where it ends well below the cells' lowest transitions. The index is at 633 nm, from ε∞ in a finite field, with that spectrum's dispersion.", "check_against_measurements": {"summary": "Against measurements on dense films and bulk glasses of oxides and oxynitrides, this method's mean error, and its root-mean-square error in a change, were: density 1% low and 5% (45 cases); Young's modulus 18% low and 21% (29 cases); index 1% high and 3% (34 cases); dielectric constant κ 3% low and 37% (76 cases); Tauc gap 13% low and 23% (31 cases, and 1 with no value). Over amorphous materials of all sorts, they were 1% high and 2% for 50 bond lengths, and 1% high and 13% for 53 coordination numbers. No formation energy or thermal conductivity was compared.", "properties": {"density": {"bar": "met", "least_change_taken_as_resolved": "12%"}, "Young's modulus": {"bar": "missed, with an error in a change of 21% (23% among films), against a bar of 11% and 64% for predicting no change", "least_change_taken_as_resolved": "26%"}, "refractive index": {"bar": "missed, with an error in a change of 4.1% among films, against a bar of 3.5% and 19% for predicting no change", "least_change_taken_as_resolved": "7%"}, "dielectric constant κ": {"bar": "missed, with an error in a change of 37% (45% among films), against a bar of 15% and 90% for predicting no change", "least_change_taken_as_resolved": "57%"}, "Tauc gap": {"bar": "missed, with an error in a change of 23%, against a bar of 9% and 39% for predicting no change", "least_change_taken_as_resolved": "26%"}, "mean bond length": {"bar": "missed, with an error in a change of 2.7% among films, against a bar of 2% and 22% for predicting no change", "least_change_taken_as_resolved": "4%"}, "mean coordination number": {"bar": "missed, with an error in a change of 13% (15% among films), against a bar of 10% and 69% for predicting no change", "least_change_taken_as_resolved": "17%"}}}, "atoms_in_the_cell": {"Al": 17, "B": 3, "Ca": 10, "O": 62, "Si": 11}, "density_g_per_cm3": 2.752, "youngs_modulus_gpa": 75.82, "mean_coordination": 4.659, "mean_bond_length_angstrom": 1.947, "formation_energy_ev_per_atom": -3.142, "static_dielectric_constant": 8.58, "refractive_index": 1.614, "tauc_gap_ev": 6.256, "bulk_modulus_gpa": 53.757, "shear_modulus_gpa": 29.97, "electronic_dielectric_constant": 2.566, "hse06_gap_between_levels_at_gamma_ev": 5.087, "failures": [], "structure_from_the_learned_potential": {"cubic_cell_side_angstrom": 10.999, "positions_angstrom": {"Al": [[7.174, 8.916, 9.846], [1.804, 7.168, 7.447], [4.418, 7.721, 3.928], [1.972, 10.216, 8.372], [6.934, 8.866, 2.206], [0.307, 1.472, 4.146], [1.924, 6.833, 1.651], [4.418, 2.955, 5.873], [4.218, 9.441, 9.994], [6.005, 4.95, 4.457], [0.601, 2.064, 7.259], [8.049, 10.437, 6.541], [8.813, 2.305, 8.057], [2.641, 0.555, 5.798], [5.17, 2.642, 2.586], [2.533, 0.76, 2.584], [10.569, 6.189, 6.285]], "B": [[3.421, 8.944, 6.236], [8.646, 7.823, 7.978], [5.72, 9.545, 5.821]], "Ca": [[4.108, 1.942, 8.965], [9.041, 3.328, 4.861], [8.447, 3.379, 0.548], [8.046, 7.585, 5.158], [5.591, 6.336, 10.7], [9.559, 8.137, 0.953], [0.797, 4.182, 9.559], [5.101, 7.137, 7.337], [1.314, 8.752, 4.185], [2.935, 5.051, 3.589]], "O": [[8.935, 9.722, 5.142], [5.728, 1.649, 10.444], [10.427, 7.807, 3.263], [5.189, 3.334, 4.304], [0.602, 4.911, 6.883], [7.521, 4.753, 3.612], [8.636, 9.596, 2.485], [4.705, 9.406, 6.747], [8.08, 2.226, 9.626], [1.158, 1.219, 1.62], [0.861, 9.471, 9.504], [8.717, 0.912, 7.063], [3.531, 7.683, 5.549], [2.985, 4.041, 5.583], [0.793, 7.678, 0.571], [0.9, 5.734, 2.705], [9.216, 6.819, 7.201], [2.878, 3.426, 10.378], [0.737, 7.43, 6.08], [6.855, 2.392, 2.332], [7.13, 5.286, 0.968], [1.045, 6.874, 9.048], [10.893, 2.218, 5.661], [10.701, 2.764, 3.073], [3.035, 8.163, 10.338], [8.598, 7.904, 9.335], [4.26, 1.154, 2.398], [5.94, 8.439, 4.999], [5.371, 3.459, 7.251], [6.471, 5.502, 6.066], [2.953, 5.782, 7.527], [1.439, 0.476, 7.198], [5.545, 8.343, 9.39], [9.96, 5.614, 4.705], [4.508, 3.903, 1.615], [7.444, 7.263, 2.91], [8.044, 3.706, 7.181], [4.784, 10.168, 0.444], [7.9, 8.775, 7.282], [2.591, 8.743, 7.501], [2.042, 3.102, 7.781], [2.045, 3.518, 1.948], [6.323, 10.702, 2.433], [4.931, 6.048, 3.763], [8.504, 0.879, 3.511], [3.953, 1.426, 6.397], [10.768, 3.372, 0.46], [2.92, 5.691, 0.756], [3.017, 10.103, 2.494], [10.489, 2.649, 8.433], [8.053, 0.887, 0.75], [6.481, 10.642, 5.838], [2.81, 7.413, 3.022], [9.384, 5.718, 2.081], [5.137, 8.726, 2.57], [6.315, 5.482, 8.664], [7.339, 10.611, 9.537], [2.059, 1.26, 4.247], [7.257, 8.417, 0.537], [3.43, 10.758, 9.122], [10.85, 10.793, 3.771], [2.805, 9.912, 5.387]], "Si": [[7.745, 5.781, 2.35], [3.12, 4.071, 0.802], [10.468, 6.215, 3.24], [1.435, 8.073, 10.099], [7.435, 0.892, 2.253], [6.618, 4.508, 7.42], [4.604, 10.272, 2.015], [9.277, 10.404, 3.734], [7.164, 1.02, 10.283], [2.183, 4.481, 6.921], [0.59, 2.742, 1.678]]}}, "structure_relaxed_by_dft": {"cubic_cell_side_angstrom": 10.978, "positions_angstrom": {"Al": [[7.158, 8.897, 9.829], [1.808, 7.151, 7.411], [4.41, 7.705, 3.921], [1.947, 10.204, 8.361], [6.911, 8.851, 2.21], [0.297, 1.478, 4.139], [1.92, 6.815, 1.644], [4.425, 2.932, 5.864], [4.204, 9.424, 9.978], [5.996, 4.932, 4.444], [0.59, 2.068, 7.249], [8.041, 10.413, 6.551], [8.801, 2.309, 8.052], [2.625, 0.559, 5.776], [5.173, 2.622, 2.585], [2.516, 0.755, 2.561], [10.542, 6.173, 6.263]], "B": [[3.412, 8.936, 6.229], [8.62, 7.798, 7.969], [5.71, 9.553, 5.812]], "Ca": [[4.107, 1.932, 8.952], [9.003, 3.313, 4.831], [8.435, 3.382, 0.564], [8.018, 7.56, 5.154], [5.553, 6.321, 10.684], [9.544, 8.155, 0.947], [0.812, 4.193, 9.549], [5.109, 7.141, 7.321], [1.318, 8.737, 4.168], [2.926, 5.041, 3.583]], "O": [[8.925, 9.686, 5.157], [5.717, 1.656, 10.448], [10.412, 7.802, 3.236], [5.2, 3.311, 4.3], [0.622, 4.91, 6.844], [7.507, 4.742, 3.592], [8.611, 9.583, 2.496], [4.695, 9.405, 6.745], [8.067, 2.227, 9.62], [1.151, 1.208, 1.583], [0.838, 9.446, 9.484], [8.721, 0.906, 7.068], [3.53, 7.666, 5.546], [3.003, 4.023, 5.572], [0.787, 7.646, 0.565], [0.899, 5.71, 2.698], [9.191, 6.807, 7.176], [2.881, 3.407, 10.354], [0.729, 7.419, 6.052], [6.86, 2.382, 2.335], [7.101, 5.279, 0.955], [1.046, 6.852, 9.012], [10.87, 2.233, 5.647], [10.662, 2.75, 3.047], [3.025, 8.143, 10.319], [8.586, 7.877, 9.329], [4.251, 1.137, 2.392], [5.926, 8.448, 4.981], [5.37, 3.454, 7.238], [6.466, 5.499, 6.049], [2.967, 5.769, 7.517], [1.422, 0.476, 7.175], [5.528, 8.327, 9.372], [9.92, 5.613, 4.683], [4.505, 3.885, 1.624], [7.424, 7.252, 2.913], [8.033, 3.702, 7.169], [4.779, 10.15, 0.442], [7.852, 8.751, 7.287], [2.577, 8.736, 7.486], [2.044, 3.09, 7.768], [2.041, 3.504, 1.945], [6.311, 10.675, 2.449], [4.922, 6.033, 3.757], [8.496, 0.875, 3.536], [3.949, 1.406, 6.382], [10.748, 3.383, 0.445], [2.92, 5.675, 0.751], [2.992, 10.072, 2.482], [10.471, 2.676, 8.422], [8.049, 0.867, 0.754], [6.48, 10.647, 5.837], [2.804, 7.392, 3.018], [9.363, 5.712, 2.056], [5.117, 8.702, 2.562], [6.311, 5.49, 8.649], [7.32, 10.592, 9.514], [2.05, 1.266, 4.224], [7.249, 8.408, 0.54], [3.4, 10.742, 9.124], [10.838, 10.769, 3.777], [2.804, 9.897, 5.365]], "Si": [[7.724, 5.776, 2.333], [3.123, 4.053, 0.801], [10.445, 6.206, 3.221], [1.424, 8.048, 10.073], [7.437, 0.876, 2.262], [6.613, 4.509, 7.407], [4.586, 10.253, 2.016], [9.265, 10.375, 3.75], [7.152, 1.02, 10.273], [2.197, 4.468, 6.907], [0.584, 2.733, 1.658]]}}, "run_times": ["melt and quench on the learned potential PET-MAD-S 1.6 (with VASP's single points, to correct its pressure), 6 runs (98 to 103 atoms): 5,513 to 8,868 s each on 4 vCPUs (AMD EPYC).", "r²SCAN+rVV10 relaxation in VASP, 6 runs (98 to 103 atoms): 244 to 681 s each on 16 vCPUs (AMD EPYC, Intel Xeon).", "r²SCAN response to a field in VASP, 4 runs (98 to 103 atoms): 1,260 to 1,904 s each on 16 vCPUs (AMD EPYC).", "r²SCAN+rVV10 force constants in VASP, 4 runs (98 to 103 atoms): 522 to 1,172 s each on 16 vCPUs (AMD EPYC, Intel Xeon).", "r²SCAN+rVV10 elastic constants in VASP, 6 runs (98 to 103 atoms): 703 to 1,214 s each on 16 vCPUs (AMD EPYC, Intel Xeon).", "HSE06 levels in VASP, 4 runs (98 to 103 atoms): 114 to 200 s each on 16 vCPUs (AMD EPYC).", "r²SCAN optical spectrum in VASP, 4 runs (98 to 103 atoms): 439 to 670 s each on 16 vCPUs (AMD EPYC)."]}